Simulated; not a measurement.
{"stack_from_the_bottom_up": "Ir(111) | 1 atomic plane of Mo(110) | Ir(111)", "subject": "The electrical resistance and the adhesion of a thin crystalline layer between two conductors, as at the floor of a via in a chip's wiring.", "series": ["Conductors on both sides of 1 atomic plane of Mo(110) (what changes is the conductor, and with it the match of the lattices)", "Films of Mo(110) between two crystals of Ir(111) (what changes is the film's thickness)"], "method": {"structure": "Plane-wave PAW r²SCAN in our DFT code, at 0 K, with a smooth cutoff centred on 570 eV and no spin–orbit coupling. The slab has 164 atoms and 97 Å², with vacuum beyond it and a dipole correction. Its crystals share one plane lattice, at which each bulk was relaxed along the normal. Each lead's outer planes keep that bulk's spacing, and the upper ones move as one block. The rest was relaxed with 10 k-points in the plane and 0.2 eV of Gaussian smearing, without spin.", "search": "The learned potentials PET-MAD-XS and PET-MAD proposed forms, in 360 relaxations and short anneals. Those varied each crystal's translation and twin, and the number of each lead's atoms at its face (by whole formula units), which come from or go to its bulk. 2 of 2 independent searches ended within 0.01 J/m² of PET-MAD's lowest. r²SCAN relaxed 3 forms, and the lowest that kept both leads' crystals whole is given. The faces, their terminations and orientation, and the repeat were chosen, and not searched. The interfaces were kept sharp, so mixing and reaction weren't tried.", "resistance": "Landauer transmission at zero bias between two semi-infinite perfect crystals, from plane-wave PAW DFT in our DFT code, in r²SCAN, PBEsol, LAK (the meta-GGA of Lebeda, Aschebrock and Kümmel) and PBEsol+SOC (with spin–orbit coupling), all on one structure. The junction's potential comes from a slab of 314 atoms, with about 15 Å or more of each crystal, k-points that span 38 Å or more, a Gaussian smearing of 0.1 eV and no search for lower electronic states. Each crystal's potential comes from a bulk run of its own. The plane waves fade out smoothly around 570 eV in r²SCAN, 330 eV in PBEsol, 570 eV in LAK and 330 eV in PBEsol+SOC. The conductance per area, G, is averaged over the electrons' energies at 300 K, with the atoms at rest, and is summed over 50 inequivalent k-points in r²SCAN, on a fixed mesh of 12×8. With G₁ and G₂ the perfect crystals' ballistic conductances, the specific resistance is 1/G − (1/G₁ + 1/G₂)/2, a formula that takes the arriving electrons' directions to be randomised. 1 fΩ m² is 10⁻¹⁵ Ω m².", "adhesion": "The work of adhesion parts two materials. A bare lead is left with a perfect, pure face, for which any atoms come from or go to its bulk, and a film stays on its other side. The stack has the same layers from both ends, so only its upper side was parted. Each half keeps the stack's plane lattice, and was shaken and relaxed by r²SCAN, with no search for reconstructions. The energies are single points with 18 k-points and 0.15 eV of smearing, extrapolated to none, each with a search for lower electronic states, which tries other magnetic orders in r²SCAN only. PBEsol and RPBE use r²SCAN's structures, scaled evenly to their own mean volume of the two leads."}, "checks_and_errors": {"resistance": "This method missed its lab check. On sharp joins of 27 pairs of elemental metals, the main method differed from the resistances measured in cold, mostly sputtered multilayers by a factor of 1.8 on average, with 16 too high, and several off by over threefold. A magnet counted by a quarter of the sum of its two spins' resistances. Without the 4 pairs that mix most in those samples the mean factor was 1.6. Where two pairs' measurements differ by over 75%, it ordered them rightly 83% of the time. Through a layer of h-BN it was many orders of magnitude under the one measurement, whose transferred sheet may not have been in clean contact. We found no usable measurement for a conducting liner, a residue or a compound's join. As a second code, SIESTA with TBtrans repeated 88 of our smaller junctions in PBEsol, on the same structures and by the same formula. Of those, 53 had a liner or residue, and 81 were drawn at random. It gave no result on 2 more. It hadn't finished 2 more. Our DFT code's whole resistance differed from SIESTA's by a median 1.9%, and by at most 17%.", "adhesion": "Works of adhesion missed our lab check, on 12 similar pairs, nearly all with Cu. Clean cells at 0 K differed from the measurements, most of which were made hot, by 99% of their size on average (10 too high).", "our_tests_of_these_stacks": "In 12 stacks, longer leads with refined k-points moved the resistance by under 4%, but by 9% through graphene. In eight, denser k-points moved the work by under 1%. Relaxing 4 Å more of each lead moved the work by up to 3%, and the resistance by up to 4% in six joins and by 5, 9 and 21% through three crystalline films. In 11 such stacks drawn at random, a search of twice the effort from another seed found a form over 0.01 J/m² lower once, by 0.08 J/m². The match matters more: Mo(001) | TiN(001) | Mo(001) had about three times the resistance and twice the adhesion with Mo[100] along TiN[110], atom for atom, as with their cube axes aligned, at 8:9 cells.", "limits": "The film has no vacancies or grain boundaries, and its atoms are at rest, so it lacks a real film's own resistivity, and its resistance needn't rise with its thickness. A real liner is often amorphous, off its formula or oxidised. A small repeat has no widely spaced misfit dislocations, and fixes the crystals' orientation and strain."}, "layers_in_r²SCAN": {"lower Ir": {"crystal": "fcc", "surface_cells": 15, "principal_strains_in_the_plane_percent": [0.7, 0.0], "strain_along_the_normal_percent": -0.2}, "Mo": {"crystal": "bcc", "surface_cells": 14, "principal_strains_in_the_plane_percent": [-0.1, -1.4], "height_from_its_lowest_atom_to_its_highest_A": 0.0, "mean_and_largest_distance_of_an_atom_from_its_crystal's_site_A": [0.92, 1.25], "least_angle_between_its_closest_rows_and_those_of_the_crystal_below_deg": 11}, "upper Ir": {"crystal": "fcc", "surface_cells": 15, "principal_strains_in_the_plane_percent": [0.7, 0.0], "strain_along_the_normal_percent": -0.2, "least_angle_between_its_closest_rows_and_those_of_the_crystal_below_deg": 11, "orientation": "the lower lead's, turned by 180° about the normal"}, "atoms_added_to_the_lower_and_the_upper_lead's_perfect_face": [0, 0]}, "resistance": {"by_method": {"r²SCAN": {"specific_resistance_fOhm_m2": 0.87, "conductance_per_fOhm_m2": 0.7145, "perfect_crystal's_ballistic_conductance_per_fOhm_m2": 1.89, "percent_of_channels_reflected": 62.2, "change_in_the_resistance_on_every_other_k_point_percent": 2.9}, "PBEsol": {"specific_resistance_fOhm_m2": 0.806, "conductance_per_fOhm_m2": 0.752, "perfect_crystal's_ballistic_conductance_per_fOhm_m2": 1.91, "percent_of_channels_reflected": 60.6, "change_in_the_resistance_on_every_other_k_point_percent": 3.3}, "LAK": {"specific_resistance_fOhm_m2": 0.941, "conductance_per_fOhm_m2": 0.675, "perfect_crystal's_ballistic_conductance_per_fOhm_m2": 1.85, "percent_of_channels_reflected": 63.5, "change_in_the_resistance_on_every_other_k_point_percent": 2.3}, "PBEsol+SOC": {"specific_resistance_fOhm_m2": 0.865, "conductance_per_fOhm_m2": 0.7037, "perfect_crystal's_ballistic_conductance_per_fOhm_m2": 1.8, "percent_of_channels_reflected": 60.9, "change_in_the_resistance_on_every_other_k_point_percent": 1.8}}, "range_across_methods_as_percent_of_their_mean": 15.5, "what_it_adds_to_a_via_of_10_by_10_nm_in_r²SCAN_ohm": 8.7}, "adhesion": {"Mo | upper Ir": {"work_of_adhesion_J_m2": {"r²SCAN": 6.51, "PBEsol": 6.76, "RPBE": 5.63}, "work_functions_of_the_parted_faces_in_r²SCAN_eV": {"lower half": 5.09, "upper half": 5.56}}}, "with_copper_for_comparison": {"Cu(111) | 1 atomic plane of Mo(110) | Cu(111)": {"specific_resistance_fOhm_m2": {"r²SCAN": 0.566, "PBEsol": 0.572, "LAK": 0.561}, "work_of_adhesion_J_m2": {"r²SCAN": 3.84, "PBEsol": 4.08, "RPBE": 3.08}}}, "bonds_and_charges_in_r²SCAN": {"lower Ir | Mo": {"spacing_of_the_two_first_layers_A": 2.18, "their_ranges_of_heights_A": [0.03, 0.0], "pairs_of_the_two_materials": {"Ir-Mo": {"shortest_A": 2.67, "within_3.43_A": {"per_nm2": 43.4, "mean_A": 2.69}}}, "atoms_at_the_interface": {"lower Ir": {"Ir": {"atoms": 15, "mean_bader_charge_e": -0.34}}, "Mo": {"Mo": {"atoms": 14, "mean_bader_charge_e": 0.76}}}}, "Mo | upper Ir": {"spacing_of_the_two_first_layers_A": 2.18, "their_ranges_of_heights_A": [0.0, 0.03], "pairs_of_the_two_materials": {"Mo-Ir": {"shortest_A": 2.67, "within_3.43_A": {"per_nm2": 43.4, "mean_A": 2.69}}}, "atoms_at_the_interface": {"Mo": {"Mo": {"atoms": 14, "mean_bader_charge_e": 0.76}}, "upper Ir": {"Ir": {"atoms": 15, "mean_bader_charge_e": -0.34}}}}, "the leads' deeper relaxed planes": {"lower Ir": {"Ir": {"atoms": 30, "mean_bader_charge_e": -0.01}}, "upper Ir": {"Ir": {"atoms": 30, "mean_bader_charge_e": -0.01}}}, "net_bader_charge_e_per_nm2": {"lower Ir": -5.5, "Mo": 11.0, "upper Ir": -5.5}}, "notes": ["The Mo is partly rebuilt, with its atoms 0.9 Å from its crystal's sites on average, and up to 1.2 Å."], "structure": {"about": "The relaxed slab. Its first 30 atoms and its next 30 are perfect crystal, which the lower and the upper lead continue.", "cell_A": [[8.1663, 0.0, 0.0], [1.4116, 11.8504, 0.0], [0.0, 0.0, 36.0]], "atoms_A": [["Ir", 2.729, 3.168, 8.715], ["Ir", 1.378, 5.539, 8.715], ["Ir", 8.193, 7.909, 8.715], ["Ir", 6.842, 10.279, 8.715], ["Ir", 4.08, 0.798, 8.715], ["Ir", 5.451, 3.168, 8.715], ["Ir", 4.1, 5.539, 8.715], ["Ir", 2.749, 7.909, 8.715], ["Ir", 1.398, 10.279, 8.715], ["Ir", 6.802, 0.798, 8.715], ["Ir", 8.173, 3.168, 8.715], ["Ir", 6.822, 5.539, 8.715], ["Ir", 5.471, 7.909, 8.715], ["Ir", 4.12, 10.279, 8.715], ["Ir", 1.358, 0.798, 8.715], ["Ir", 1.37, 3.961, 6.5], ["Ir", 8.185, 6.331, 6.5], ["Ir", 6.834, 8.701, 6.5], ["Ir", 5.483, 11.071, 6.5], ["Ir", 2.721, 1.591, 6.5], ["Ir", 4.092, 3.961, 6.5], ["Ir", 2.741, 6.331, 6.5], ["Ir", 1.39, 8.701, 6.5], ["Ir", 8.205, 11.071, 6.5], ["Ir", 5.443, 1.591, 6.5], ["Ir", 6.814, 3.961, 6.5], ["Ir", 5.463, 6.331, 6.5], ["Ir", 4.112, 8.701, 6.5], ["Ir", 2.761, 11.071, 6.5], ["Ir", 8.165, 1.591, 6.5], ["Ir", 8.173, 3.168, 26.427], ["Ir", 1.358, 0.798, 26.427], ["Ir", 4.121, 10.278, 26.427], ["Ir", 5.472, 7.908, 26.427], ["Ir", 6.822, 5.538, 26.427], ["Ir", 5.451, 3.168, 26.427], ["Ir", 6.802, 0.798, 26.427], ["Ir", 1.399, 10.278, 26.427], ["Ir", 2.749, 7.908, 26.427], ["Ir", 4.1, 5.538, 26.427], ["Ir", 2.729, 3.168, 26.427], ["Ir", 4.08, 0.798, 26.427], ["Ir", 6.843, 10.278, 26.427], ["Ir", 8.194, 7.908, 26.427], ["Ir", 1.378, 5.538, 26.427], ["Ir", 6.814, 3.96, 28.643], ["Ir", 8.165, 1.59, 28.643], ["Ir", 2.761, 11.071, 28.643], ["Ir", 4.112, 8.701, 28.643], ["Ir", 5.463, 6.33, 28.643], ["Ir", 4.092, 3.96, 28.643], ["Ir", 5.443, 1.59, 28.643], ["Ir", 8.205, 11.071, 28.643], ["Ir", 1.39, 8.701, 28.643], ["Ir", 2.741, 6.33, 28.643], ["Ir", 1.37, 3.96, 28.643], ["Ir", 2.721, 1.59, 28.643], ["Ir", 5.483, 11.071, 28.643], ["Ir", 6.834, 8.701, 28.643], ["Ir", 8.185, 6.33, 28.643], ["Ir", 6.815, 0.786, 15.392], ["Ir", 5.458, 3.155, 15.394], ["Ir", 4.105, 5.531, 15.397], ["Ir", 2.757, 7.915, 15.393], ["Ir", 1.428, 10.289, 15.378], ["Ir", 1.365, 0.765, 15.373], ["Ir", 8.181, 3.155, 15.391], ["Ir", 6.829, 5.531, 15.4], ["Ir", 5.477, 7.906, 15.396], ["Ir", 4.106, 10.289, 15.378], ["Ir", 4.081, 0.785, 15.39], ["Ir", 2.735, 3.154, 15.392], ["Ir", 1.387, 5.531, 15.4], ["Ir", 8.202, 7.907, 15.396], ["Ir", 6.849, 10.276, 15.389], ["Ir", 5.45, 1.585, 13.122], ["Ir", 4.098, 3.955, 13.119], ["Ir", 2.748, 6.325, 13.123], ["Ir", 1.396, 8.697, 13.119], ["Ir", 8.214, 11.061, 13.117], ["Ir", 8.174, 1.585, 13.115], ["Ir", 6.822, 3.954, 13.119], ["Ir", 5.471, 6.326, 13.121], ["Ir", 4.121, 8.697, 13.118], ["Ir", 2.769, 11.065, 13.132], ["Ir", 2.727, 1.584, 13.115], ["Ir", 1.377, 3.955, 13.121], ["Ir", 8.193, 6.325, 13.123], ["Ir", 6.842, 8.694, 13.125], ["Ir", 5.49, 11.061, 13.117], ["Ir", 4.086, 2.374, 10.906], ["Ir", 2.737, 4.747, 10.906], ["Ir", 1.387, 7.119, 10.908], ["Ir", 8.203, 9.486, 10.905], ["Ir", 5.439, 0.003, 10.909], ["Ir", 6.812, 2.374, 10.906], ["Ir", 5.459, 4.745, 10.909], ["Ir", 4.108, 7.119, 10.908], ["Ir", 2.758, 9.484, 10.899], ["Ir", -0.007, 0.006, 10.899], ["Ir", 1.366, 2.374, 10.904], ["Ir", 8.183, 4.748, 10.907], ["Ir", 6.831, 7.117, 10.907], ["Ir", 5.479, 9.485, 10.905], ["Ir", 2.72, 0.006, 10.899], ["Mo", 1.377, 3.928, 17.572], ["Mo", 8.201, 6.341, 17.572], ["Mo", 1.422, 8.77, 17.572], ["Mo", 2.684, 1.522, 17.572], ["Mo", 4.092, 3.938, 17.572], ["Mo", 2.749, 6.349, 17.572], ["Mo", 4.097, 8.771, 17.572], ["Mo", 5.442, 11.051, 17.572], ["Mo", 5.45, 1.559, 17.571], ["Mo", 6.829, 3.932, 17.572], ["Mo", 5.464, 6.343, 17.572], ["Mo", 6.842, 8.724, 17.572], ["Mo", 8.262, 11.051, 17.571], ["Mo", 8.218, 1.52, 17.572], ["Ir", 4.081, 0.785, 19.753], ["Ir", 6.849, 10.276, 19.755], ["Ir", 8.202, 7.907, 19.747], ["Ir", 1.387, 5.531, 19.744], ["Ir", 2.735, 3.154, 19.752], ["Ir", 1.365, 0.765, 19.771], ["Ir", 4.107, 10.289, 19.765], ["Ir", 5.477, 7.906, 19.747], ["Ir", 6.829, 5.531, 19.744], ["Ir", 8.181, 3.155, 19.752], ["Ir", 6.815, 0.786, 19.751], ["Ir", 1.428, 10.289, 19.765], ["Ir", 2.757, 7.915, 19.751], ["Ir", 4.105, 5.531, 19.746], ["Ir", 5.458, 3.155, 19.749], ["Ir", 2.727, 1.584, 22.028], ["Ir", 5.49, 11.061, 22.026], ["Ir", 6.842, 8.694, 22.019], ["Ir", 8.193, 6.325, 22.02], ["Ir", 1.377, 3.955, 22.022], ["Ir", 8.174, 1.585, 22.028], ["Ir", 2.769, 11.065, 22.011], ["Ir", 4.121, 8.697, 22.025], ["Ir", 5.471, 6.326, 22.022], ["Ir", 6.822, 3.953, 22.024], ["Ir", 5.451, 1.585, 22.021], ["Ir", 8.214, 11.061, 22.026], ["Ir", 1.396, 8.697, 22.024], ["Ir", 2.748, 6.324, 22.02], ["Ir", 4.099, 3.955, 22.025], ["Ir", 1.366, 2.374, 24.239], ["Ir", 2.72, 0.006, 24.244], ["Ir", 5.479, 9.485, 24.238], ["Ir", 6.831, 7.117, 24.236], ["Ir", 8.183, 4.748, 24.236], ["Ir", 6.812, 2.373, 24.237], ["Ir", -0.007, 0.006, 24.244], ["Ir", 2.758, 9.484, 24.244], ["Ir", 4.108, 7.119, 24.235], ["Ir", 5.459, 4.745, 24.234], ["Ir", 4.087, 2.374, 24.237], ["Ir", 5.44, 0.003, 24.234], ["Ir", 8.203, 9.486, 24.238], ["Ir", 1.387, 7.119, 24.235], ["Ir", 2.737, 4.747, 24.237]]}, "run_times": ["r²SCAN relaxation of a bulk crystal, in our DFT code, 2 runs (1 atoms): 5 to 6 s each on 8 vCPUs (AMD EPYC).", "r²SCAN relaxation of the bulk crystals on their common plane lattice, in our DFT code (1 atoms): 76 s on 16 vCPUs (AMD EPYC).", "search for the stack's forms with the learned potentials PET-MAD-XS and PET-MAD, 2 runs (164 atoms): 549 to 902 s each on 16 vCPUs (AMD EPYC).", "r²SCAN relaxation of the stack, in our DFT code, 3 runs (164 atoms): 260 to 1,237 s each on 32 vCPUs (AMD EPYC, Intel Xeon).", "r²SCAN single point, in our DFT code, 2 runs (89 to 164 atoms): 121 to 156 s each on one H100.", "r²SCAN relaxation of one of the parted halves, in our DFT code, 2 runs (75 to 89 atoms): 247 to 457 s each on 16 vCPUs (AMD EPYC, Intel Xeon).", "r²SCAN single point, in our DFT code, in which at least one calculation stopped for want of memory, 2 runs: 569 to 752 s each on 16 vCPUs (AMD EPYC, Intel Xeon).", "PBEsol relaxation of a bulk crystal, in our DFT code (1 atoms): 5 s on 8 vCPUs (AMD EPYC).", "PBEsol single point, in our DFT code, in which at least one calculation stopped for want of memory: 325 s on 16 vCPUs (Intel Xeon).", "PBEsol single point, in our DFT code, 2 runs (89 to 164 atoms): 38 to 62 s each on one H100.", "RPBE relaxation of a bulk crystal, in our DFT code (1 atoms): 5 s on 8 vCPUs (AMD EPYC).", "RPBE single point, in our DFT code, in which at least one calculation stopped for want of memory: 361 s on 16 vCPUs (Intel Xeon).", "RPBE single point, in our DFT code, 2 runs (89 to 164 atoms): 45 to 69 s each on one H100.", "r²SCAN single point, in our DFT code (75 atoms): 1,299 s on 32 vCPUs (Intel Xeon).", "PBEsol single point, in our DFT code (75 atoms): 1,307 s on 16 vCPUs (Intel Xeon).", "RPBE single point, in our DFT code (75 atoms): 2,754 s on 16 vCPUs (Intel Xeon).", "RPBE single point, in our DFT code, in which at least one calculation stopped for want of memory: 1,597 s on 32 vCPUs (Intel Xeon).", "r²SCAN transmission in our DFT code (314 atoms): 233 s on one H100.", "PBEsol transmission in our DFT code (314 atoms): 175 s on one H100.", "LAK transmission in our DFT code (314 atoms): 243 s on one H100.", "PBEsol+SOC transmission in our DFT code (314 atoms): 949 s on one H100."]}